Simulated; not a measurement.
{"formula": "Ra2UO2(PO4)2", "space_group": "C2/m", "property": "band gap", "method": {"name": "HSE06, without phonons or spin–orbit coupling, but for the values that name the coupling", "program": "dft"}, "notes": ["The change that spin–orbit coupling makes to the gap is from HSE06 made self-consistent with it.", "Coordinates of k are in the reciprocal axes of the conventional cell.", "The remaining notes are on the crystal's structure and ground state.", "Nearly all the compounds of Ra from which the hull is built are copies of like elements' compounds, so a missing competing phase is likelier than usual."], "structure": {"cell": {"a": 12.889, "b": 5.486, "c": 7.206, "beta": 102.48}, "sites": [["Ra", "4i", 0.3373, 0, 0.2939], ["U", "2a", 0, 0, 0], ["P", "4i", 0.3557, 0, 0.7782], ["O", "4i", 0.0332, 0, 0.7707], ["O", "4i", 0.2486, 0, 0.6391], ["O", "4i", 0.4481, 0, 0.6795], ["O", "8j", 0.1373, 0.2744, 0.0856]], "relaxed_in": "r²SCAN", "starting_structure": "a guess, made by putting other elements into another crystal's structure, with its cell estimated from like compounds, by learned potentials and a fit to DFT's volumes"}, "values": {"band_gap_eV": 4.22, "gap_type": "direct", "valence_top_at": "Γ", "conduction_bottom_at": "Γ", "least_direct_gap_eV": 4.22, "band_gap_with_spin_orbit_eV": 4.04, "gap_type_with_spin_orbit": "indirect", "least_direct_gap_with_spin_orbit_eV": 4.08}, "ground_state": {"method": "r²SCAN", "program": "dft", "energy_above_hull_meV_per_atom": 0, "band_gap_eV": 2.49, "band_gap_with_spin_orbit_eV": 2.34, "magnetic_order": "none"}, "notes_on_the_results": {"notes": ["The conduction bands are as low at the zone-boundary point k = (1, 0, −0.5), to within 0.01 eV.", "A uranyl group also absorbs light from about 2.5 eV (Skrodzki et al., 2018, Sci. Rep. 8, 11629), by an excitation within the group, which a band gap leaves out."]}, "run_times": {"this_property": ["HSE06 single point with band energies, 2 runs (15 atoms): 62 s (15 k-points, bands at 2 k-points) and 6.9 min (48 k-points, bands at 5 k-points) on 16 vCPUs (Intel Xeon).", "HSE06+SOC single point with band energies (15 atoms, 15 k-points, bands at 2 k-points): 6.0 min on 32 vCPUs (Intel Xeon).", "Together these used 5.3 vCPU-hours."]}}